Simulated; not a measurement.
{"formula": "HfRhP", "space_group": "Pnma", "property": "band gap", "method": {"name": "HSE06, without phonons or spin–orbit coupling, but for the values that name the coupling", "program": "dft", "known_error": "In our tests HSE06 closed several narrow gaps, of up to 0.3 eV, and an optical one of 0.75 eV. A zero can also be false where the real crystal has a lower symmetry."}, "values": {"band_gap_eV": 0.0, "band_gap_with_spin_orbit_eV": 0.0}, "structure": {"cell": {"a": 6.451, "b": 3.767, "c": 7.379}, "sites": [["Hf", "4c", 0.0284, 0.25, 0.1801], ["Rh", "4c", 0.1445, 0.25, 0.5635], ["P", "4c", 0.257, 0.25, 0.8766]], "relaxed_in": "r²SCAN", "starting_structure": "a calculated one, made by putting other elements into a structure from the Materials Project or the Crystallography Open Database and relaxing it with the learned potential PET-OMat"}, "ground_state": {"method": "r²SCAN", "program": "dft", "energy_above_hull_meV_per_atom": 0, "band_gap_eV": 0.0, "band_gap_with_spin_orbit_eV": 0.0, "magnetic_order": "none"}, "notes_on_the_results": {"notes": ["The valence and conduction bands overlap, by at least 0.24 eV.", "When HSE06 is made self-consistent with spin–orbit coupling, any gap is still under 0.05 eV."]}, "run_times": {"this_property": ["HSE06 single point with band energies (12 atoms, 108 k-points, bands at 10 k-points): 90 s on 16 vCPUs (Intel Xeon Platinum 8259CL).", "HSE06+SOC single point with band energies (12 atoms, 108 k-points, bands at 2 k-points): 4.5 min on 32 vCPUs (AMD EPYC).", "Together these used 2.8 vCPU-hours."]}}